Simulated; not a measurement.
{"formula": "AlP", "space_group": "P6_3mc", "property": "relaxed structure and formation energy", "method": {"name": "r²SCAN", "program": "dft", "known_error": "On compounds other than oxides and halides in our tests, it missed measured formation enthalpies by 0.06 eV per atom and volumes by 1.6% on average. Its competing phases and elements may have used one too. Put on one zero, their energies agreed within 0.13 meV per atom in nine of ten, but about one magnetic run in fifty ended in another state."}, "notes": ["A learned potential took the relaxation's first steps, and DFT finished it. No distortion of lower symmetry was looked for, except any that an order of spins or orbitals brings, so the crystal may be unstable against one.", "The hull is built from a list of measured and predicted phases of these elements, in the same method. Most of those were relaxed by a learned potential and then loosely by DFT, which in a few left the potential's cell as it was.", "The formation energy is relative to fcc Al and black P (measured enthalpies usually start from red P or else from white P, which lies higher).", "The relaxed crystal is itself among the listed phases, one from the Materials Project.", "The gap in r²SCAN is typically 20 to 30% too narrow, by our tests."], "values": {"formation_energy_eV_per_atom": -0.74, "energy_above_hull_meV_per_atom": 5, "cohesive_energy_eV_per_atom": 4.23, "band_gap_eV": 2.3, "gap_is_direct": false, "least_direct_gap_eV": 2.9, "density_g_per_cm3": 2.34, "volume_Å3_per_atom": 20.57, "magnetic_order": "none", "dimensions_of_bonding": 3, "is_polar": true, "nearest_neighbours_Å": {"Al–P": 2.37}, "neighbours": {"Al": "4 P (3 at 2.37 and 1 at 2.38 Å) [AlP₄ tetrahedron]", "P": "4 Al (3 at 2.37 and 1 at 2.38 Å)"}, "shortest_distances_of_other_pairs_Å": {"Al–Al": 3.87}, "lowest_mixture_of_other_formulas": [{"formula": "AlP3", "space_group": "R-3m", "share_of_atoms": 0.667, "formation_energy_eV_per_atom": -0.237, "structure_is_by_analogy": true}, {"formula": "Al", "share_of_atoms": 0.333}], "energy_above_that_mixture_meV_per_atom": -582}, "measured": ["Measured on AlP (F-43m): band gap 2.45 eV (300 K).", "Measured on AlP (phase not stated): band gap 2.45 eV (approximate).", "Measured on AlP (zincblende, F-43m): band gap 2.45 eV (298 K, indirect).", "Measured on AlP (zincblende, F-43m): cohesive energy 198 kcal/mol.", "Measured on AlP (zincblende, F-43m): cohesive energy 198 kcal/mol, or 4.29 eV per atom.", "Measured on AlP (zincblende, F-43m): cohesive energy 4.29 eV per atom.", "Measured on AlP (cubic, F-43m): density 2.4 g/cm³ (300 K).", "Measured on AlP (F-43m): formation enthalpy -39.3 kcal/mol, or -0.852 eV/atom (298 K).", "Measured on AlP (F-43m): formation enthalpy -166.5 kJ/mol (single crystal, 298 K).", "Measured on AlP (zinc blende, F-43m): formation enthalpy -167 kJ/mol (298 K).", "Measured on AlP (F-43m): smallest direct gap 3.62 eV (experimental value from Madelung's handbook).", "Measured on AlP (zincblende, F-43m): smallest direct gap 3.62 eV (300 K, excitonic gap, photoluminescence)."], "structure": {"cell": {"a": 3.868, "c": 6.35}, "sites": [["Al", "2b", "1/3", "2/3", 0], ["P", "2b", "1/3", "2/3", 0.3748]], "relaxed_in": "r²SCAN", "before_relaxation": {"source": "a calculated one from the Alexandria database", "space_group": "P6_3mc", "cell": {"a": 3.886, "c": 6.379}, "sites": [["Al", "2b", "1/3", "2/3", 0], ["P", "2b", "1/3", "2/3", 0.3748]]}}, "notes_on_the_results": {"notes": ["Through its 4 P, Al shares corners with 12 Al (Al–P–Al 109 to 110°).", "The crystal lies 5 meV per atom above another structure of this formula, a measured one (COD 9008831) in space group F-43m. That structure has a formation energy of −0.746 eV per atom and 20.5 Å³ per atom, and is listed with 2 atoms in its primitive cell. On its own mesh of k-points, that structure's gap is 1.9 eV in r²SCAN.", "No moments survive from a start with parallel spins.", "The band gap is indirect, from Γ to M. The least direct gap lies at Γ."]}, "run_times": {"relaxation_and_ground_state": ["The learned potential PET-MAD, first guess at the structure, which DFT may not use (4 atoms): 16 s on 4 vCPUs (AMD EPYC).", "r²SCAN single point, 2 runs (4 atoms): 5 s (600 k-points) and 6 s (144 k-points, spin-polarised) on 4 vCPUs (AMD EPYC).", "r²SCAN relaxation (4 atoms, 144 k-points, 4 steps): 4 s on 4 vCPUs (AMD EPYC).", "r²SCAN single point with band energies, 2 runs (4 atoms, 144 k-points): 3 s (bands at 18 k-points) and 5 s (bands at 88 k-points) on 4 vCPUs (AMD EPYC).", "Together these used 2.6 vCPU-minutes."]}}